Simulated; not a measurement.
{"formula": "Ba2PdAu3Ge4", "space_group": "P-4m2", "property": "orbital make-up of the electronic states", "method": {"name": "r²SCAN, with Löwdin's projections of the states", "program": "our DFT code", "known_error": "In our tests on 61 crystals, our DFT code and VASP agreed within 0.05 eV on a centre and 1 point on a share nine times in ten, but another choice of orbitals often changes a share by 10 to 60% of itself, and typically moves a centre by 0.1 eV, or by 0.3 for an early metal's d and 0.7 for a metal's p."}, "notes": ["Our DFT code projects the states on free atoms' orbitals, made orthogonal by Löwdin's method, and our own script averages over energy, so counts and shares are approximate.", "A shell's centre is the mean energy of the middle 80% of its filled states, over all its element's atoms, and its marks are the means around their 10% and 90% points. Its count includes its share of the bonds, so a formally empty shell has one too.", "Energies are from the Fermi level, and states are counted down to −12 eV, or −17 for Ba 5p, Ge 4s and Ge 4p. A shell may have gaps between its marks, so its centre is a mean and needn't be a level. Weight in a distant band can pull a mark far out, and the centre too.", "Densities of states are of both spins, and are converged to about 5%, except beside narrow peaks and in dips. Those at the Fermi level are averaged over about 0.1 eV, so beside a steep edge they take in its tail.", "The rest of the states lies in shells that aren't named, such as most elements' outer s, or in no orbital, as between the atoms. Most metals' empty p shells aren't projected on, so their neighbours' counts and shares take in part of that weight.", "The empty d shell of Ba is projected on for the shares, and not for the counts.", "The d shell of Ba is wide enough to take in part of the neighbours' states, so its weight at the Fermi level can be too high.", "These states are calculated without spin–orbit coupling, which would split Au 5d and Ba 5p."], "structure": {"cell": {"a": 4.616, "c": 10.498}, "sites": [["Ba", "2g", 0, 0.5, 0.2497], ["Pd", "1a", 0, 0, 0], ["Au", "1b", 0.5, 0.5, 0], ["Au", "2g", 0, 0.5, 0.6258], ["Ge", "1c", 0.5, 0.5, 0.5], ["Ge", "1d", 0, 0, 0.5], ["Ge", "2g", 0, 0.5, 0.8833]], "relaxed_in": "r²SCAN", "starting_structure": "a calculated one from the Alexandria database"}, "values": {"filled_shells": {"Ba 5p": {"electrons_per_atom": 6.0, "centre_eV": -13.41, "lower_mark_eV": -13.6, "upper_mark_eV": -12.2}, "Pd 4d": {"electrons_per_atom": 9.3, "centre_eV": -3.04, "lower_mark_eV": -4.3, "upper_mark_eV": -1.6}, "Au 5d": {"electrons_per_atom": 9.6, "centre_eV": -5.06, "lower_mark_eV": -6.1, "upper_mark_eV": -3.5}, "Ge 4s": {"electrons_per_atom": 1.7, "centre_eV": -8.37, "lower_mark_eV": -10.3, "upper_mark_eV": -2.5}, "Ge 4p": {"electrons_per_atom": 3.1, "centre_eV": -2.98, "lower_mark_eV": -6.6, "upper_mark_eV": -0.4}}, "states_at_the_fermi_level_per_eV_per_atom": 0.49, "mean_states_per_eV_per_atom_in_ranges_from_the_fermi_level": {"−1.5 to 0 eV": 0.51, "−0.3 to 0 eV": 0.51, "0 to 0.3 eV": 0.44, "0 to 1.5 eV": 0.36}, "shares_at_the_fermi_level_percent": {"Ge 4p": 47, "Ba 5d": 21, "Au 5d": 9, "Pd 4d": 8, "Ge 4s": 6, "the rest": 9}, "states_at_the_fermi_level_per_eV_per_atom_of_its_element": {"Ba 5d": 0.52, "Pd 4d": 0.39, "Au 5d": 0.14, "Ge 4s": 0.073, "Ge 4p": 0.58}}, "ground_state": {"method": "r²SCAN", "program": "our DFT code", "energy_above_hull_meV_per_atom": 22, "magnetic_order": "none"}, "notes_on_the_results": {"notes": ["Within 1.5 eV of the Fermi level the density of states, per eV and atom and averaged over about 0.1 eV, is highest (0.67) at −1.40 eV. It stays above half of that from −1.68 to +0.68 eV, which reaches beyond those 1.5 eV. Within 1.5 eV of the Fermi level it is lowest (0.25) at +1.00 eV."]}, "run_times": {"this_property": ["Our DFT code, r²SCAN single point with density of states, 2 runs (10 atoms, 256 k-points, 1,372-point k-mesh for the density of states): 39 to 42 s each on 16 vCPUs (AMD EPYC).", "Of these, the runs added for the analysis of the shells (methods run: r²SCAN) used 11 vCPU-minutes.", "Of these, the runs added for the analysis of the Fermi level (methods run: r²SCAN) used 10 vCPU-minutes.", "A calculation may also rest on runs that weren't added for it."]}}